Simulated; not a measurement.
{"material": "PdGa on Ge(110)", "family": "metallic compounds on silicon and germanium", "design": {"semiconductor": "Ge", "face": "(110)", "contact": "PdGa"}, "name": "PdGa on Ge(110)", "semiconductor": "Ge", "semiconductor_face": "(110)", "contact": "PdGa", "contact_structure": "relaxed from COD 8103055", "contact_space_group": "P2_13", "spin": "none, so any magnetic order is left out", "terminating_element": null, "segregated_element": null, "method": "Periodic cells of alternating semiconductor and contact, each with two interfaces and its own orientation of the contact, which takes the strain. The learned potential PET-MAD chose each cell's endings and arrangement. Our DFT code then relaxed all but the semiconductor's middle in r²SCAN (PAW, 480 eV). A barrier joins r²SCAN's Fermi level to the bulk's HSE06 band edges through the electrostatic potential in that middle, with spin–orbit coupling in the valence edge. It and the interface energy are means of the cell's two interfaces. The interface energy is against the bulk semiconductor and the strained contact, whose strain energy is the learned potential's, at the chemical potentials given, which are in the middle of any range that is left free, and against the pure element for any added atoms. That with no reservoir has each cell at the potentials that favour it least, of those that the two crystals allow. A relaxation has settled once its forces are under 0.12 eV/Å and the next step promises under 0.03 eV, or once they are under 0.35 eV/Å and two steps have gained under 0.03 eV.", "check_against_measurements": {"summary": "This method failed its comparison with measurements on such contacts. Against published barriers of 12 compound contacts on Si and Ge, half of them sputtered nitrides and most with one reading, it was 0.30 eV off (root mean square). The difference between two contacts was 0.36 eV off, which is worse than the 0.26 eV of predicting none, and had the right sign in only 7 of 18 pairs that differ by 0.2 eV or more. Three of the nitrides, including the worst miss, had an amorphous layer at the interface, which the calculation lacks, but it fails without them too. SiGe and interface energies are unchecked. So these values are this method's, and aren't known to be a real contact's.", "properties": {}}, "known_limit": "In the comparison with measurements, six of the seven contacts on Ge whose electron barriers were calculated under 0.35 eV measure 0.49 to 0.60 eV. So a low calculated electron barrier on Ge, or a high one for holes, is probably not a real contact's.", "notes": ["with one cell, the barrier is that of the arrangement found, and another search could give a different one", "every interface is clean and at 0 K; the search lets the outer 3 to 4 Å of each crystal mix, which for a reactive metal can take up most or all of the contact, as that may be only 11 Å thick", "the search is short and can miss the lowest arrangement, and the barriers have no image lowering or band bending", "the k-mesh is shifted to leave out the zone's centre, so states at a band's very edge aren't sampled; a negative barrier means that the Fermi level lies in the band, and its size is rough", "VASP supplied the band edges' small steps from the k-mesh to the true extrema, and the spin–orbit shift"], "caution": "Some of these results are doubtful; see the notes after them.", "electron_barrier_eV": 0.56, "hole_barrier_eV": 0.09, "hse06_band_gap_eV": 0.65, "interface_energy_J_per_m2": 0.89, "interface_energy_with_no_reservoir_J_per_m2": 1.43, "values_are": "means over the cells", "cells_without_a_result": 0, "barrier_standard_error_eV": 0.14, "barrier_standard_error_is": "from the 0.14 eV by which such a contact's cells usually scatter", "chemical_potentials_against_the_elements_eV": {"Ge": 0.0, "Pd": -0.66, "Ga": -0.66}, "cells": [{"contact_face": "(110)", "contact_strains_percent": [0.2, 0.2], "area_angstrom2": 68.3, "formula": "Ga25Ge78Pd32", "electron_barrier_eV": 0.56, "hole_barrier_eV": 0.09, "interface_energy_J_per_m2": 0.89, "rough_electron_barriers_at_the_semiconductors_upper_and_lower_faces_from_the_field_in_its_middle_eV": [0.64, 0.48], "k_mesh": [4, 4, 1], "largest_force_eV_per_angstrom": 0.069, "relaxation_settled": true, "thickest_mixed_layer_angstrom": 0.0, "contact_atoms": 57, "contact_atoms_over_3.6_angstrom_from_the_semiconductors": 34, "structure_from_the_learned_potential": {"lattice_angstrom": [[4.013, 5.676, 0.0], [-8.027, 5.676, 0.0], [-5.848, 0.402, 38.576]], "species": ["Ga", "Ga", "Ga", "Ga", "Ga", "Ga", "Pd", "Pd", "Pd", "Pd", "Pd", "Pd", "Pd", "Ga", "Pd", "Ge", "Ge", "Ge", "Ge", "Ge", "Ge", "Ge", "Ge", "Ge", "Ge", "Ge", "Ge", "Ge", "Ge", "Ge", "Ge", "Ge", "Ge", "Ge", "Ge", "Ge", "Ge", "Ge", "Ge", "Ge", "Ge", "Ge", "Ge", "Ge", "Ge", "Ge", "Ge", "Ge", "Ge", "Ge", "Ge", "Ge", "Ge", "Ge", "Ge", "Ge", "Ge", "Ge", "Ge", "Ge", "Ge", "Ge", "Ge", "Ge", "Ge", "Ge", "Ge", "Ge", "Ge", "Ge", "Ge", "Ge", "Ge", "Ge", "Ge", "Ge", "Ge", "Ge", "Ge", "Ge", "Ge", "Ge", "Ge", "Ge", "Ge", "Ge", "Ge", "Ge", "Ge", "Ge", "Ge", "Ge", "Ge", "Pd", "Pd", "Pd", "Pd", "Pd", "Pd", "Ga", "Pd", "Ga", "Pd", "Ga", "Ga", "Ga", "Ga", "Pd", "Pd", "Ga", "Ga", "Pd", "Pd", "Pd", "Pd", "Ga", "Ga", "Pd", "Pd", "Ga", "Ga", "Ga", "Ga", "Pd", "Pd", "Ga", "Ga", "Pd", "Pd", "Pd", "Pd", "Ga", "Ga", "Pd", "Pd"], "cartesian_positions_angstrom": [[-6.372, 7.648, -16.153], [-2.282, 4.786, -15.966], [-5.287, 4.806, -15.748], [-1.39, 2.011, -15.654], [-2.196, 7.723, -15.195], [1.731, 4.764, -15.043], [-7.815, 5.63, -15.09], [-3.771, 2.854, -14.936], [-4.543, 8.533, -14.358], [-0.556, 5.799, -14.15], [0.454, 2.772, -14.098], [-3.557, 5.8, -14.035], [2.149, 6.648, -13.446], [-5.936, 6.564, -13.469], [-2.055, 9.698, -13.372], [-1.955, 7.289, -12.616], [-4.284, 10.506, -12.494], [-0.113, 4.441, -12.117], [-4.006, 4.344, -12.1], [-2.052, 2.89, -12.02], [2.015, 3.048, -11.985], [0.009, 0.051, -10.135], [-2.007, 7.032, -10.091], [-5.997, 7.137, -10.068], [-2.011, 1.452, -10.018], [-4.032, 5.653, -10.009], [0.017, 5.667, -9.974], [-2.022, 8.506, -8.079], [-4.004, 9.971, -8.092], [-5.998, 8.518, -8.028], [-2.013, 2.844, -8.004], [-4.029, 4.247, -8.012], [0.008, 4.232, -8.0], [-2.007, 7.095, -6.02], [-6.02, 7.095, -6.02], [2.007, 7.095, -6.02], [-4.013, 5.676, -6.02], [-8.027, 5.676, -6.02], [0.0, 5.676, -6.02], [-4.013, 4.257, -4.013], [-4.013, 9.932, -4.013], [0.0, 4.257, -4.013], [-2.007, 8.514, -4.013], [-6.02, 8.514, -4.013], [-2.007, 2.838, -4.013], [-2.007, 7.095, -2.007], [-6.02, 7.095, -2.007], [2.007, 7.095, -2.007], [-4.013, 5.676, -2.007], [-8.027, 5.676, -2.007], [0.0, 5.676, -2.007], [-4.013, 4.257, 0.0], [-4.013, 9.932, 0.0], [0.0, 4.257, 0.0], [-2.007, 8.514, 0.0], [-6.02, 8.514, 0.0], [-2.007, 2.838, 0.0], [-2.007, 7.095, 2.007], [-6.02, 7.095, 2.007], [2.007, 7.095, 2.007], [-4.013, 5.676, 2.007], [-8.027, 5.676, 2.007], [0.0, 5.676, 2.007], [-4.013, 4.257, 4.013], [-4.013, 9.932, 4.013], [0.0, 4.257, 4.013], [-2.007, 8.514, 4.013], [-6.02, 8.514, 4.013], [-2.007, 2.838, 4.013], [-2.007, 7.095, 6.02], [-6.02, 7.095, 6.02], [2.007, 7.095, 6.02], [-4.013, 5.676, 6.02], [-8.027, 5.676, 6.02], [0.0, 5.676, 6.02], [-3.972, 9.9, 7.969], [2.002, 2.909, 7.966], [-0.036, 4.257, 8.024], [-4.012, 4.248, 8.061], [-2.016, 2.787, 8.1], [-1.988, 8.47, 8.088], [-7.956, 5.659, 9.927], [-6.011, 7.182, 9.934], [-0.033, 5.643, 10.05], [-4.025, 5.747, 10.027], [2.023, 6.983, 10.119], [-2.004, 7.121, 10.196], [-3.161, 10.206, 11.962], [-6.164, 8.349, 12.135], [-0.11, 4.303, 12.108], [-4.721, 4.889, 12.241], [-1.577, 2.285, 12.381], [-1.992, 7.655, 12.704], [-7.669, 6.49, 13.312], [-3.746, 3.034, 13.364], [-4.189, 8.814, 13.696], [-0.429, 5.985, 13.938], [-3.435, 6.019, 14.104], [0.76, 3.384, 14.385], [-1.849, 4.166, 14.837], [-1.798, 1.635, 14.94], [-5.703, 7.029, 14.86], [-5.845, 4.486, 14.895], [-4.266, 10.857, 15.411], [-0.22, 7.968, 15.654], [-3.131, 8.067, 15.914], [0.89, 5.294, 15.982], [-1.682, 6.061, 16.64], [-5.552, 8.907, 16.638], [-0.018, 2.405, 16.632], [-4.085, 5.204, 16.603], [-2.385, 3.248, 17.344], [-6.408, 6.09, 17.322], [2.668, 6.099, 17.628], [-1.404, 8.936, 17.682], [0.212, 6.998, 18.357], [-3.796, 9.857, 18.361], [0.23, 4.439, 18.336], [-3.798, 7.263, 18.343], [-2.181, 5.214, 19.006], [-6.167, 8.038, 18.989], [-1.155, 2.387, 19.415], [-5.192, 5.251, 19.434], [-3.65, 3.252, 20.075], [-7.636, 6.084, 20.127], [1.993, 5.245, 20.065], [-2.072, 8.064, 20.107], [-0.388, 6.081, 20.771], [-4.4, 8.943, 20.805], [0.652, 3.266, 21.032], [-3.404, 6.096, 21.093], [-1.815, 4.161, 21.771], [-5.808, 7.035, 21.903], [-1.798, 1.592, 21.786], [-5.832, 4.451, 21.814]]}, "structure_relaxed_in_r2scan": {"lattice_angstrom": [[4.013, 5.676, 0.0], [-8.027, 5.676, 0.0], [-5.811, 0.36, 38.521]], "species": ["Ga", "Ga", "Ga", "Ga", "Ga", "Ga", "Pd", "Pd", "Pd", "Pd", "Pd", "Pd", "Pd", "Ga", "Pd", "Ge", "Ge", "Ge", "Ge", "Ge", "Ge", "Ge", "Ge", "Ge", "Ge", "Ge", "Ge", "Ge", "Ge", "Ge", "Ge", "Ge", "Ge", "Ge", "Ge", "Ge", "Ge", "Ge", "Ge", "Ge", "Ge", "Ge", "Ge", "Ge", "Ge", "Ge", "Ge", "Ge", "Ge", "Ge", "Ge", "Ge", "Ge", "Ge", "Ge", "Ge", "Ge", "Ge", "Ge", "Ge", "Ge", "Ge", "Ge", "Ge", "Ge", "Ge", "Ge", "Ge", "Ge", "Ge", "Ge", "Ge", "Ge", "Ge", "Ge", "Ge", "Ge", "Ge", "Ge", "Ge", "Ge", "Ge", "Ge", "Ge", "Ge", "Ge", "Ge", "Ge", "Ge", "Ge", "Ge", "Ge", "Ge", "Pd", "Pd", "Pd", "Pd", "Pd", "Pd", "Ga", "Pd", "Ga", "Pd", "Ga", "Ga", "Ga", "Ga", "Pd", "Pd", "Ga", "Ga", "Pd", "Pd", "Pd", "Pd", "Ga", "Ga", "Pd", "Pd", "Ga", "Ga", "Ga", "Ga", "Pd", "Pd", "Ga", "Ga", "Pd", "Pd", "Pd", "Pd", "Ga", "Ga", "Pd", "Pd"], "cartesian_positions_angstrom": [[-6.44, 7.675, -16.106], [-2.345, 4.84, -15.989], [-5.277, 4.836, -15.728], [-1.401, 2.014, -15.608], [-2.187, 7.723, -15.17], [1.693, 4.756, -15.023], [-7.866, 5.642, -14.987], [-3.77, 2.908, -14.891], [-4.554, 8.548, -14.281], [-0.578, 5.804, -14.139], [0.398, 2.757, -14.012], [-3.565, 5.837, -14.017], [2.099, 6.635, -13.365], [-5.939, 6.579, -13.448], [-2.01, 9.699, -13.365], [-1.975, 7.304, -12.568], [-4.246, 10.493, -12.49], [-0.036, 4.498, -12.091], [-3.967, 4.34, -12.107], [-1.979, 2.951, -11.989], [2.042, 3.046, -11.942], [0.025, 0.053, -10.129], [-2.019, 6.996, -10.058], [-5.986, 7.134, -10.039], [-1.993, 1.441, -10.029], [-4.045, 5.629, -9.989], [0.028, 5.685, -9.936], [-2.024, 8.5, -8.073], [-3.998, 9.964, -8.094], [-5.991, 8.516, -8.014], [-2.004, 2.841, -8.01], [-4.027, 4.227, -8.0], [0.02, 4.227, -7.995], [-2.007, 7.095, -6.02], [-6.02, 7.095, -6.02], [2.007, 7.095, -6.02], [-4.013, 5.676, -6.02], [-8.027, 5.676, -6.02], [0.0, 5.676, -6.02], [-4.013, 4.257, -4.013], [-4.013, 9.932, -4.013], [0.0, 4.257, -4.013], [-2.007, 8.514, -4.013], [-6.02, 8.514, -4.013], [-2.007, 2.838, -4.013], [-2.007, 7.095, -2.007], [-6.02, 7.095, -2.007], [2.007, 7.095, -2.007], [-4.013, 5.676, -2.007], [-8.027, 5.676, -2.007], [0.0, 5.676, -2.007], [-4.013, 4.257, 0.0], [-4.013, 9.932, 0.0], [0.0, 4.257, 0.0], [-2.007, 8.514, 0.0], [-6.02, 8.514, 0.0], [-2.007, 2.838, 0.0], [-2.007, 7.095, 2.007], [-6.02, 7.095, 2.007], [2.007, 7.095, 2.007], [-4.013, 5.676, 2.007], [-8.027, 5.676, 2.007], [0.0, 5.676, 2.007], [-4.013, 4.257, 4.013], [-4.013, 9.932, 4.013], [0.0, 4.257, 4.013], [-2.007, 8.514, 4.013], [-6.02, 8.514, 4.013], [-2.007, 2.838, 4.013], [-2.007, 7.095, 6.02], [-6.02, 7.095, 6.02], [2.007, 7.095, 6.02], [-4.013, 5.676, 6.02], [-8.027, 5.676, 6.02], [0.0, 5.676, 6.02], [-3.982, 9.894, 7.947], [1.989, 2.908, 7.961], [-0.044, 4.259, 8.011], [-4.022, 4.242, 8.056], [-2.021, 2.79, 8.1], [-2.001, 8.472, 8.074], [-7.987, 5.653, 9.891], [-6.045, 7.19, 9.939], [-0.058, 5.638, 10.037], [-4.051, 5.751, 10.019], [2.007, 6.968, 10.11], [-2.026, 7.135, 10.177], [-3.214, 10.157, 11.928], [-6.158, 8.381, 12.131], [-0.201, 4.316, 12.103], [-4.792, 4.948, 12.271], [-1.536, 2.216, 12.38], [-1.956, 7.687, 12.683], [-7.631, 6.452, 13.298], [-3.728, 3.061, 13.327], [-4.198, 8.84, 13.741], [-0.418, 6.003, 13.924], [-3.401, 6.022, 14.073], [0.787, 3.374, 14.331], [-1.813, 4.168, 14.83], [-1.808, 1.644, 14.902], [-5.682, 7.032, 14.88], [-5.813, 4.511, 14.88], [-4.222, 10.878, 15.421], [-0.189, 7.976, 15.632], [-3.118, 8.081, 15.912], [0.865, 5.288, 15.969], [-1.699, 6.073, 16.611], [-5.57, 8.924, 16.618], [-0.008, 2.406, 16.612], [-4.066, 5.202, 16.606], [-2.362, 3.239, 17.361], [-6.366, 6.087, 17.352], [2.691, 6.095, 17.569], [-1.374, 8.932, 17.64], [0.218, 7.005, 18.362], [-3.788, 9.856, 18.352], [0.212, 4.47, 18.307], [-3.79, 7.287, 18.326], [-2.17, 5.234, 18.978], [-6.16, 8.066, 18.957], [-1.165, 2.393, 19.421], [-5.191, 5.252, 19.458], [-3.676, 3.249, 20.085], [-7.664, 6.101, 20.112], [1.989, 5.237, 20.024], [-2.064, 8.062, 20.068], [-0.36, 6.052, 20.809], [-4.377, 8.932, 20.824], [0.677, 3.236, 21.005], [-3.37, 6.081, 21.085], [-1.788, 4.161, 21.768], [-5.789, 7.026, 21.877], [-1.823, 1.634, 21.796], [-5.841, 4.45, 21.818]]}}], "notes_on_the_results": {"notes": ["at hole barriers under 0.02 eV the Fermi level is inside r²SCAN's own valence band, whose holes may hold the barrier up", "the search could add or remove atoms at the chemical potentials given, as if from a reservoir, and the interface energy includes what that gained; had the two crystals been their only source, with pure elements left over, the same cells would give 1.43 J/m², or less if those elements reacted in turn"]}, "run_times": ["structure search with the learned potential PET-MAD (135 atoms): 751 s on 16 vCPUs (AMD EPYC).", "r²SCAN relaxation in our DFT code (135 atoms): 244 s on 16 vCPUs (Intel Xeon).", "r²SCAN single point in our DFT code (135 atoms): 1,806 s on 16 vCPUs (Intel Xeon)."]}